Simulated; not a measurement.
{"material": "amorphous SiO₂/largely crystalline HfO₂ with an oxide layer of 75% Al and 25% Te", "family": "dipole layers between amorphous silica and largely crystalline hafnia", "design": {"dopant": "Al", "codopant": "Te", "share": 25}, "added_cations_1e14_per_cm2": {"Al": 5.44, "Te": 1.81}, "method": "Learned potentials made this structure. NEP89 quenched the two films, and PET-MAD relaxed them, and then, with every mass set to 25 u, melted the middle of the stack at 5000 K, held it at 3200 K for 4.5 ps, cooled it to 1400 K in 9 ps and then to 100 K, and relaxed it. r²SCAN at 500 eV (PAW, Γ point, dipole correction) then relaxed it for up to 12 steps, towards 0.12 eV/Å. Atoms tagged 0 stayed where the potentials put them, and those tagged 2 moved as one body. The undoped stacks' and crystalline oxides' values were calculated beforehand in the DFT code, with the same PAW files. A threshold shift is the vacuum step of a blank, which is the same stack with a layer of HfO₂, less this stack's.", "check_against_measurements": "This method missed its check: for six elements, differences between mean shifts were 0.32 V off, where 0.25 was allowed and predicting no change gives 0.44. That supports a large change's direction, and not its size. The other quantities are unchecked. Measured with Al alone, in other stacks: +40 mV for each 10¹⁴/cm² (Suarez-Segovia et al., IEEE Electron Device Letters), and +0.12 V for 0.56 nm of its oxide (Zheng et al., IEEE Transactions on Electron Devices, 2022). No measured shift was compared for Te.", "limits": "There is no silicon channel, gate metal or fixed charge, and the layer was put at the interface by hand. The potentials have no explicit long-range electrostatics. PET-MAD's energies favour large dipoles more than r²SCAN's do, so it probably exaggerates differences between layers. The slab's free faces can set its gap. The melt's height is fixed by an assumed volume for each oxide, which the added thickness mostly repeats.", "note": "This is one small glass. Its step scatters from glass to glass by 0.6 to 1.2 V, depending on the layer, so only the mean of many is a prediction. A state's shares are as the DFT code divides it among the atoms, and another division would give other shares.", "zero_of_the_shifts": "The blank only adds HfO₂ to HfO₂, which should shift nothing, yet its vacuum step lies 0.26 ± 0.05 V from that of the stack with no layer, for an unknown cause. So the zero of these shifts is unsure by about that much, and those from the blank were mostly more negative than the measured ones. This layer's mean shift is negative from the blank and positive from the stack with no layer, so the calculation doesn't show which way it moves a threshold.", "threshold_shift_of_all_cells_V": {"mean": -0.056, "standard_error": 0.079, "cells": 127, "mean_from_the_stack_with_no_layer": 0.21}, "r2SCAN": {"vacuum_step_hafnia_less_silica_eV": -1.738, "slab_gap_eV": 2.869, "highest_filled_state_shares": {"O": 0.93, "Si": 0.04, "Hf": 0.0, "Al": 0.0, "Te": 0.03}, "lowest_empty_state_shares": {"O": 0.45, "Si": 0.02, "Hf": 0.01, "Al": 0.01, "Te": 0.5}, "threshold_shift_V": -0.168, "largest_force_left_eV_per_angstrom": 0.071, "dopants": {"Al": {"effective_coordination_number": 3.9, "oxygen_bond_angstrom": 1.782, "share_of_its_oxygens_on_Si": 0.3, "share_of_its_oxygens_on_Hf": 0.65}, "Te": {"effective_coordination_number": 2.85, "oxygen_bond_angstrom": 1.928, "share_of_its_oxygens_on_Si": 0.43, "share_of_its_oxygens_on_Hf": 0.43}}, "Si_O_Si_bridges": 44, "oxygens_on_one_Si": 9, "O_O_bonds": 0}, "structure_from_the_learned_potentials": {"cell_angstrom": [10.5, 10.5, 29.0], "elements": "O O O O O Si O Si O O O O Si O Si O Si O Si O O O O Si O Si Si Si O Si O O O Si O Si Si O Si Si O O Si O O Si O Si O O O O O O O Si Si O O O O Si O O O O O O Si O O Si O Hf O O O O Hf Hf O O Hf O O Hf O O Hf O Hf O O O O O Hf O Hf O O O O O O O Hf O O O Hf Hf Hf O O Hf O Hf Hf O O O Hf Hf Hf O O O O O O Hf Hf Hf O O Hf O O O O O O Hf O Al O Te O Al Te O O Al O O Al O O O Al O O O Al", "tags": "000101110101011001100000000101101110000000101101110011000101111110111101122221211211221121212222121122221221211221121212221111222112111211111212111111111111111111111", "positions_angstrom": [[1.98, 3.914, 7.926], [7.871, 2.614, 8.044], [5.545, 5.747, 6.548], [4.863, 8.036, 10.23], [4.013, 0.08, 5.968], [0.606, 2.114, 11.464], [5.308, 4.364, 10.808], [0.615, 4.966, 11.671], [9.98, 6.447, 5.166], [4.344, 2.338, 12.186], [4.756, 4.007, 8.316], [3.676, 0.262, 14.425], [0.583, 4.335, 8.656], [7.036, 9.411, 10.105], [3.916, 8.888, 11.229], [0.914, 9.46, 8.906], [7.845, 2.907, 6.429], [1.289, 3.5, 11.962], [1.962, 0.052, 9.48], [8.814, 4.104, 5.908], [8.344, 1.584, 5.594], [6.611, 7.559, 8.225], [1.002, 4.284, 5.512], [5.262, 9.753, 6.584], [1.362, 9.98, 6.392], [8.335, 0.04, 6.116], [10.143, 5.045, 6.007], [9.635, 0.412, 13.258], [5.351, 8.254, 5.96], [3.308, 1.309, 15.617], [0.481, 1.122, 12.716], [2.798, 0.661, 8.22], [9.544, 2.609, 11.141], [7.822, 0.095, 10.895], [4.702, 10.228, 11.71], [9.176, 7.733, 5.805], [5.084, 4.227, 6.746], [10.095, 8.07, 7.101], [2.203, 3.553, 6.338], [0.196, 9.522, 7.457], [6.27, 3.27, 6.178], [4.989, 9.603, 8.171], [5.207, 1.226, 11.366], [9.394, 0.018, 7.371], [8.535, 0.928, 9.732], [5.766, 3.419, 9.579], [2.123, 1.965, 6.033], [2.892, 6.4, 12.893], [8.879, 10.113, 12.043], [5.644, 4.09, 13.497], [6.756, 10.362, 6.455], [8.835, 9.25, 5.187], [3.433, 7.83, 12.349], [8.59, 1.659, 13.754], [10.26, 2.956, 8.828], [2.582, 0.539, 6.62], [6.294, 7.138, 6.678], [2.675, 9.559, 10.5], [7.734, 7.048, 5.997], [3.494, 5.032, 12.306], [7.419, 3.493, 10.053], [4.669, 3.954, 12.221], [9.574, 4.977, 12.255], [1.318, 6.181, 12.495], [1.378, 1.332, 10.292], [10.331, 5.324, 7.609], [5.26, 1.864, 9.841], [0.712, 5.151, 10.061], [8.723, 2.533, 9.452], [6.79, 1.072, 11.738], [3.7, 4.014, 5.93], [5.916, 8.677, 9.179], [6.374, 2.417, 15.7], [1.836, 7.378, 22.306], [5.334, 0.695, 23.834], [0.086, 1.008, 22.007], [5.333, 3.502, 23.772], [1.958, 4.874, 19.847], [8.837, 2.128, 22.301], [1.712, 1.224, 18.37], [10.051, 10.048, 14.51], [1.834, 0.695, 23.829], [3.763, 3.72, 19.73], [7.125, 2.515, 18.572], [5.337, 8.755, 23.78], [5.337, 7.379, 22.31], [3.488, 7.442, 18.106], [8.841, 10.154, 19.864], [3.587, 10.044, 23.405], [1.874, 7.65, 20.221], [0.088, 10.046, 23.403], [4.46, 0.585, 16.686], [3.585, 1.01, 22.014], [8.836, 5.943, 23.831], [5.331, 5.942, 23.833], [7.09, 8.787, 21.829], [0.061, 9.058, 19.689], [0.086, 6.262, 22.012], [8.731, 1.194, 18.515], [5.385, 7.719, 20.239], [1.834, 5.942, 23.827], [3.585, 6.262, 22.011], [1.832, 3.502, 23.766], [7.085, 6.263, 22.018], [6.706, 10.193, 15.105], [3.579, 3.532, 21.816], [0.083, 4.791, 23.396], [5.072, 10.147, 19.521], [0.085, 8.782, 21.825], [5.517, 5.173, 15.918], [0.048, 3.678, 19.726], [3.582, 4.792, 23.398], [5.334, 2.128, 22.305], [0.03, 2.378, 18.189], [2.962, 4.835, 17.324], [7.087, 10.045, 23.41], [5.472, 4.65, 19.525], [1.834, 2.127, 22.298], [5.466, 1.287, 18.414], [1.839, 8.753, 23.775], [8.834, 3.504, 23.77], [0.081, 3.533, 21.813], [1.792, 6.424, 18.6], [7.258, 8.431, 16.131], [7.016, 8.958, 19.666], [0.066, 10.33, 17.942], [7.084, 3.536, 21.819], [7.086, 1.013, 22.02], [8.837, 8.754, 23.783], [0.063, 7.466, 18.47], [2.029, 10.048, 19.466], [7.084, 4.793, 23.402], [4.06, 6.596, 16.218], [3.696, 8.735, 19.748], [8.721, 7.678, 20.174], [8.84, 0.696, 23.831], [8.769, 6.428, 18.401], [1.696, 2.342, 20.155], [5.215, 2.238, 20.248], [1.873, 1.155, 16.331], [9.03, 2.34, 20.234], [3.594, 8.786, 21.824], [8.6, 4.806, 19.602], [8.837, 7.381, 22.311], [8.246, 4.319, 14.423], [9.931, 10.11, 16.244], [8.838, 1.023, 16.426], [8.221, 3.643, 12.677], [9.119, 8.604, 16.516], [7.033, 3.812, 19.876], [1.332, 4.734, 16.279], [8.262, 5.537, 16.802], [7.104, 7.658, 18.084], [5.222, 3.555, 15.141], [0.276, 4.956, 17.896], [3.621, 2.866, 15.287], [4.951, 9.993, 15.327], [7.186, 7.077, 14.793], [3.25, 6.374, 14.461], [7.051, 10.421, 18.095], [7.571, 1.294, 15.247], [1.579, 6.6, 16.357], [4.974, 8.338, 15.925], [3.563, 2.255, 18.321], [7.301, 5.467, 15.391]]}, "structure_after_r2SCAN": {"cell_angstrom": [10.5, 10.5, 29.0], "elements": "O O O O O Si O Si O O O O Si O Si O Si O Si O O O O Si O Si Si Si O Si O O O Si O Si Si O Si Si O O Si O O Si O Si O O O O O O O Si Si O O O O Si O O O O O O Si O O Si O Hf O O O O Hf Hf O O Hf O O Hf O O Hf O Hf O O O O O Hf O Hf O O O O O O O Hf O O O Hf Hf Hf O O Hf O Hf Hf O O O Hf Hf Hf O O O O O O Hf Hf Hf O O Hf O O O O O O Hf O Al O Te O Al Te O O Al O O Al O O O Al O O O Al", "tags": "000101110101011001100000000101101110000000101101110011000101111110111101122221211211221121212222121122221221211221121212221111222112111211111212111111111111111111111", "positions_angstrom": [[1.98, 3.914, 7.926], [7.871, 2.614, 8.044], [5.545, 5.747, 6.548], [4.897, 8.063, 10.262], [4.013, 0.08, 5.968], [0.577, 2.142, 11.459], [5.246, 4.377, 10.825], [0.647, 4.987, 11.662], [9.98, 6.447, 5.166], [4.333, 2.362, 12.237], [4.756, 4.007, 8.316], [3.617, 0.418, 14.541], [0.583, 4.335, 8.656], [7.044, 9.443, 10.113], [3.935, 8.911, 11.248], [0.914, 9.46, 8.906], [7.845, 2.907, 6.429], [1.32, 3.517, 11.915], [1.96, 0.053, 9.482], [8.814, 4.104, 5.908], [8.344, 1.584, 5.594], [6.611, 7.559, 8.225], [1.002, 4.284, 5.512], [5.262, 9.753, 6.584], [1.362, 9.98, 6.392], [8.335, 0.04, 6.116], [10.143, 5.045, 6.007], [9.58, 0.531, 13.323], [5.351, 8.254, 5.96], [3.267, 1.482, 15.725], [0.426, 1.22, 12.764], [2.798, 0.661, 8.22], [9.524, 2.671, 11.143], [7.807, 0.136, 10.923], [4.685, 10.26, 11.76], [9.176, 7.733, 5.805], [5.084, 4.227, 6.746], [10.095, 8.07, 7.101], [2.203, 3.553, 6.338], [0.196, 9.522, 7.457], [6.27, 3.27, 6.178], [4.989, 9.603, 8.171], [5.178, 1.257, 11.392], [9.394, 0.018, 7.371], [8.55, 0.954, 9.769], [5.728, 3.432, 9.599], [2.123, 1.965, 6.033], [2.888, 6.452, 12.94], [8.832, 10.198, 12.126], [5.662, 4.11, 13.522], [6.756, 10.362, 6.455], [8.835, 9.25, 5.187], [3.456, 7.861, 12.378], [8.54, 1.802, 13.819], [10.26, 2.956, 8.828], [2.582, 0.539, 6.62], [6.294, 7.138, 6.678], [2.707, 9.56, 10.48], [7.734, 7.048, 5.997], [3.508, 5.061, 12.439], [7.376, 3.502, 10.054], [4.662, 3.974, 12.263], [9.638, 4.984, 12.336], [1.344, 6.216, 12.466], [1.348, 1.301, 10.326], [10.331, 5.324, 7.609], [5.2, 1.884, 9.869], [0.697, 5.173, 10.052], [8.709, 2.56, 9.462], [6.765, 1.12, 11.743], [3.7, 4.014, 5.93], [5.929, 8.692, 9.182], [6.353, 2.591, 15.803], [1.773, 7.587, 22.426], [5.27, 0.904, 23.953], [0.022, 1.217, 22.127], [5.269, 3.711, 23.891], [1.898, 5.072, 19.957], [8.774, 2.337, 22.421], [1.655, 1.401, 18.498], [9.988, 10.222, 14.617], [1.77, 0.904, 23.948], [3.696, 3.905, 19.856], [7.064, 2.711, 18.695], [5.274, 8.964, 23.899], [5.274, 7.588, 22.43], [3.431, 7.622, 18.201], [8.796, 10.352, 19.987], [3.524, 10.252, 23.525], [1.811, 7.836, 20.33], [0.024, 10.254, 23.523], [4.428, 0.763, 16.785], [3.522, 1.218, 22.133], [8.773, 6.151, 23.951], [5.268, 6.15, 23.953], [7.027, 8.996, 21.948], [-0.006, 9.23, 19.8], [0.022, 6.47, 22.131], [8.67, 1.386, 18.632], [5.327, 7.918, 20.358], [1.771, 6.15, 23.946], [3.522, 6.471, 22.131], [1.769, 3.711, 23.886], [7.022, 6.472, 22.138], [6.66, 10.36, 15.217], [3.516, 3.74, 21.936], [0.02, 5.0, 23.515], [4.994, 10.322, 19.596], [0.022, 8.991, 21.945], [5.466, 5.343, 15.924], [-0.012, 3.864, 19.841], [3.518, 5.001, 23.517], [5.271, 2.336, 22.424], [-0.019, 2.56, 18.31], [2.913, 5.004, 17.422], [7.024, 10.254, 23.529], [5.4, 4.842, 19.656], [1.771, 2.336, 22.417], [5.404, 1.482, 18.528], [1.776, 8.962, 23.894], [8.771, 3.712, 23.89], [0.017, 3.742, 21.932], [1.738, 6.614, 18.706], [7.202, 8.587, 16.221], [6.953, 9.147, 19.776], [0.011, 10.494, 18.053], [7.02, 3.745, 21.938], [7.023, 1.222, 22.139], [8.774, 8.963, 23.903], [0.0, 7.637, 18.575], [1.97, 10.234, 19.594], [7.021, 5.001, 23.522], [3.986, 6.75, 16.287], [3.634, 8.91, 19.859], [8.659, 7.872, 20.274], [8.777, 0.905, 23.95], [8.698, 6.611, 18.493], [1.636, 2.537, 20.273], [5.154, 2.426, 20.363], [1.841, 1.332, 16.459], [8.968, 2.547, 20.349], [3.531, 8.994, 21.943], [8.529, 5.001, 19.704], [8.774, 7.59, 22.431], [8.21, 4.508, 14.439], [9.875, 10.283, 16.355], [8.795, 1.206, 16.534], [8.212, 3.756, 12.734], [9.056, 8.781, 16.617], [6.966, 4.006, 19.996], [1.289, 4.917, 16.388], [8.192, 5.718, 16.889], [7.042, 7.852, 18.188], [5.198, 3.698, 15.192], [0.234, 5.136, 17.99], [3.59, 3.03, 15.374], [4.899, 10.155, 15.426], [7.168, 7.254, 14.87], [3.17, 6.478, 14.532], [7.002, 10.62, 18.226], [7.535, 1.455, 15.346], [1.545, 6.776, 16.455], [4.908, 8.49, 16.001], [3.497, 2.434, 18.446], [7.274, 5.635, 15.445]]}, "run_times": ["melt and quench of 2 cells with the learned potential PET-MAD, 64 runs (165 atoms): 1,908 to 4,987 s each on 4 vCPUs (AMD EPYC, Intel Xeon).", "r²SCAN relaxation, 128 runs (165 atoms): 108 to 736 s each on 16 vCPUs (AMD EPYC, Intel Xeon).", "HSE06 single point, 4 runs (165 atoms): 373 to 729 s each on 16 vCPUs (AMD EPYC, Intel Xeon)."]}